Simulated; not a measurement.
{"formula": "LaNiPdZn", "space_group": "R3m", "property": "electric field gradients and quadrupole couplings", "method": {"name": "r²SCAN", "program": "our DFT code", "known_error": "In our tests on 74 crystals, 83 quadrupole couplings of various elements lay typically 10% from the measured ones, and within 25% four times in five, though small ones can be far off."}, "notes": ["The gradients are for atoms at rest. Vzz is the tensor's principal value of largest size. A coupling is the size of eQVzz/h, for the isotope's tabulated quadrupole moment Q (Stone, IAEA, INDC(NDS)-0833, 2021).", "The gradient at Pd is what is left of large parts that cancel. In our repeats of gradients over 0.3 × 10²¹ V/m² that passed our other checks, our DFT code's and VASP's sizes differed by over a quarter at 3 of 36 sites of Pd and 12 of 55 of Pt.", "The gradient at Ni is less sure than the known error says. In our repeats of gradients over 0.3 × 10²¹ V/m² that passed our other checks, our DFT code's and VASP's sizes differed by over a quarter at 17 of 48 sites of Ni and 12 of 44 of Ir, against 4% of all others."], "caution": "Some of these results are doubtful; see the notes after them.", "values": {"sites": {"La": {"Vzz_1e21_V_per_m2": -10.0, "asymmetry": 0.0, "Vzz_axis": "along c (along its bonds to Ni and Pd)", "isotope": "139La", "quadrupole_coupling_size_MHz": 49.9, "highest_NQR_line_MHz": 10.7}, "Ni": {"Vzz_1e21_V_per_m2": 3.49, "asymmetry": 0.0, "isotope": "61Ni", "quadrupole_coupling_size_MHz": 13.7, "highest_NQR_line_MHz": 6.84}, "Pd": {"Vzz_1e21_V_per_m2": 11.3, "asymmetry": 0.0, "isotope": "105Pd", "quadrupole_coupling_size_MHz": 181, "highest_NQR_line_MHz": 54.2}, "Zn": {"Vzz_1e21_V_per_m2": 7.85, "asymmetry": 0.0, "isotope": "67Zn", "quadrupole_coupling_size_MHz": 23.1, "highest_NQR_line_MHz": 6.94}}}, "structure": {"cell": {"a": 4.285, "c": 14.558}, "sites": [["La", "3a", 0, 0, 0], ["Ni", "3a", 0, 0, 0.2007], ["Pd", "3a", 0, 0, 0.7956], ["Zn", "3a", 0, 0, 0.5093]], "relaxed_in": "r²SCAN", "starting_structure": "a calculated one from the Open Quantum Materials Database"}, "ground_state": {"method": "r²SCAN", "program": "our DFT code", "energy_above_hull_meV_per_atom": 48, "magnetic_order": "none"}, "notes_on_the_results": {"notes": ["At Ni, Pd and Zn, a coarser mesh of k-points may change the gradient by up to a quarter, or by 0.04 × 10²¹ V/m² where it is small."]}, "run_times": {"this_property": ["Our DFT code, r²SCAN single point with electric field gradients (4 atoms, 16,000 k-points): 46 s on 16 vCPUs (AMD EPYC).", "Our DFT code, r²SCAN single point with electric field gradients (4 atoms, 5,600 k-points): 75 s on 4 vCPUs (AMD EPYC).", "Together these used 17 vCPU-minutes."]}}